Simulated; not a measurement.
{"formula": "Sr2CaNbO6", "space_group": "P2_1/c", "property": "magnetic moments under pressure", "method": {"name": "r²SCAN, from cells of slightly less and more volume with the shape and atoms relaxed, at 0 K", "program": "dft", "known_error": "In our tests of r²SCAN on three strongly magnetic metals, the net moment's fall with pressure was within 12% of the measured one in two of them, but three times too small in YFe₂, and in 29 crystals whose d ln m/d ln V was 1 or more, another meta-GGA found no magnetic order in half, and typically differed by a factor of two in the rest."}, "notes": ["The remaining notes are on the crystal's structure and ground state.", "r²SCAN can give a metal moments that are too large, or that the real one lacks, and can choose the wrong order."], "caution": "The crystal's structure or ground state is in some doubt; see the notes after the results.", "structure": {"cell": {"a": 5.803, "b": 5.983, "c": 10.068, "beta": 124.86}, "sites": [["Sr", "4e", 0.2311, 0.0488, 0.7458], ["Ca", "2a", 0, 0, 0], ["Nb", "2d", 0.5, 0, 0.5], ["O", "4e", 0.1828, 0.1898, 0.4565], ["O", "4e", 0.259, 0.7303, 0.4458], ["O", "4e", 0.3628, 0.0339, 0.2695]], "relaxed_in": "r²SCAN", "starting_structure": "a calculated one from the Alexandria database"}, "values": {"log_moment_slope_with_log_volume": 0.24, "hydrostatic_bulk_modulus_GPa": 116}, "ground_state": {"method": "r²SCAN", "program": "dft", "energy_above_hull_meV_per_atom": 95, "magnetic_order": "ferromagnetic", "kind_of_order_is_decided_in_this_method": false}, "notes_on_the_results": {"notes": ["With 2% less and more volume (steps of 0.02 in ln V), and the shape and atoms relaxed, in the same magnetic order, the pressure changes by +2.42 and −2.21 GPa, which is a bulk modulus of 116 GPa. Each 1% of volume changes a by 0.30%, b by 0.34% and c by 0.36%, and the angles too.", "The integral of the spin density's size, which is 0.12 μB per atom, changes by −0.48% when squeezed and by +0.48% when stretched, so d ln m/d ln V is 0.24. The net moment doesn't change.", "The remaining notes are on the crystal's structure and ground state.", "The magnetic order is undecided, since the lowest states are too close to rank with confidence.", "The crystal's carriers and moments are those of holes in its anions' p bands. A functional without exact exchange spreads such holes too far, and so can a hybrid on the same symmetric structure. A real crystal would probably trap them, on single anions or in bonds between two, and not be a magnetic metal."]}, "run_times": {"this_property": ["r²SCAN relaxation in a fixed cell, 7 runs (20 atoms, 300 k-points, spin-polarised): from 44 s (2 steps) to 85 s (4 steps) on 16 vCPUs (AMD EPYC), summing to 7.6 min."]}}